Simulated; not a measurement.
{"formula": "Li4TaVO6", "space_group": "C2", "property": "orbital make-up of the electronic states", "method": {"name": "r²SCAN+U (U = 1 eV on V), with Löwdin's projections of the states", "program": "our DFT code", "known_error": "In our tests on eleven compounds of Cr to Ni, VASP's U, which acts on other orbitals than our DFT code's, gave the d states 1 to 9 points more of the valence edge, in one made the lowest empty state another band's, and moved the d states' centre up by up to 0.4 eV and the anion's p down by up to 0.6 in the five where those were compared, while another choice of orbitals often changes a share by 10 to 60% of itself."}, "notes": ["Our DFT code projects the states on free atoms' orbitals, made orthogonal by Löwdin's method, and our own script averages over energy, so counts and shares are approximate.", "A shell's centre is the mean energy of the middle 80% of its filled states, over all its element's atoms, and its marks are the means around their 10% and 90% points. Its count includes its share of the bonds, so a formally empty shell has one too.", "What a shell has below the lowest energy that is counted, as in the 2s bands of N, O and F, is left out, so its count can be short.", "Energies are from the valence-band top, and states are counted down to −12 eV. A shell may have gaps between its marks, so its centre is a mean and needn't be a level. Weight in a distant band can pull a mark far out, and the centre too.", "The U lowers the filled states of the shell that it acts on and raises the empty ones, so these figures depend on its size.", "The shares of the highest filled and the lowest empty state are means over any states that are degenerate with them. Those within 0.3 eV can differ, since a flatter band nearby can outweigh that state.", "The rest of the states lies in shells that aren't named, such as most elements' outer s, or in no orbital, as between the atoms. Most metals' empty p shells aren't projected on, so their neighbours' counts and shares take in part of that weight.", "These states are calculated without spin–orbit coupling, which would split Ta 5d.", "The remaining notes are on the crystal's structure and ground state.", "In our tests on oxides, the gap in r²SCAN with a U missed measured ones by 0.5 eV on average, and was about as often too wide as too narrow.", "r²SCAN+U can choose the wrong magnetic order, or give one to a crystal that really has none."], "caution": "The crystal's structure or ground state is in some doubt; see the notes after the results.", "values": {"filled_shells": {"Ta 5d": {"electrons_per_atom": 2.4, "centre_eV": -5.61, "lower_mark_eV": -6.4, "upper_mark_eV": -4.0}, "V 3d": {"electrons_per_atom": 3.2, "centre_eV": -2.35, "lower_mark_eV": -5.8, "upper_mark_eV": 0.0}, "O 2p": {"electrons_per_atom": 5.1, "centre_eV": -4.06, "lower_mark_eV": -6.0, "upper_mark_eV": -2.5}}, "shares_within_0.3_eV_of_the_valence_band_top_percent": {"V 3d": 74, "O 2p": 22, "Ta 5d": 1, "the rest": 2}, "shares_within_0.3_eV_of_the_conduction_band_bottom_percent": {"V 3d": 80, "O 2p": 14, "Ta 5d": 4, "the rest": 2}, "shares_of_the_highest_filled_state_percent": {"V 3d": 74, "O 2p": 24, "Ta 5d": 1, "the rest": 2}, "shares_of_the_lowest_empty_state_percent": {"V 3d": 74, "O 2p": 14, "Ta 5d": 8, "the rest": 4}}, "structure": {"cell": {"a": 5.16, "b": 8.843, "c": 5.142, "beta": 110.22}, "sites": [["Li", "2a", 0, 0, 0], ["Li", "2a", 0, 0.3162, 0], ["Li", "2a", 0, 0.6737, 0], ["Li", "2b", 0, 0.1608, 0.5], ["Ta", "2b", 0, 0.4906, 0.5], ["V", "2b", 0, 0.8307, 0.5], ["O", "4c", 0.2244, 0.6601, 0.7302], ["O", "4c", 0.246, 0.4858, 0.2718], ["O", "4c", 0.2459, 0.3382, 0.738]], "relaxed_in": "r²SCAN+U (U = 1 eV on V)", "starting_structure": "a calculated one from the Open Quantum Materials Database"}, "ground_state": {"method": "r²SCAN+U", "program": "our DFT code", "energy_above_hull_meV_per_atom": 11, "magnetic_order": "antiferromagnetic"}, "notes_on_the_results": {"notes": ["The remaining notes are on the crystal's structure and ground state.", "The electrons with a U may settle in several states, and this is the lowest that a search found in this cell."]}, "run_times": {"this_property": ["Our DFT code, r²SCAN+U single point with density of states (24 atoms, 100 k-points, 960-point k-mesh for the density of states, spin-polarised): 3.7 min on 16 vCPUs (AMD EPYC)."]}}